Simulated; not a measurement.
{"material": "amorphous Ho₀.₉Ge₀.₁O₁.₅₅ on monolayer WSe₂", "family": "amorphous insulators on monolayer channels", "design": {"channel": "WSe2", "host": "Ho", "guest": "Ge", "share": 0.1, "nitrogen": 0}, "what": "one periodic stack of amorphous Ho₀.₉Ge₀.₁O₁.₅₅ and monolayer WSe₂, with two interfaces", "formula": "Ho42W12Ge5H8O77Se24", "method": "A stack is periodic, with one perfect trigonal prismatic sheet of 12 formula units between the two faces of a film of the insulator. The film was melted and quenched alone by the learned potential PET-MAD, with every mass set to 25 u, and four hydrogens on each face, which extra anions balance (two H₂O in an oxide). Restraints kept it within 21 Å, the anions apart, and each hydrogen on an anion near its face. That potential, with D3's dispersion, laid the sheet on the film and set the stack's height. Then r²SCAN+rVV10 relaxed its atoms for up to about eight steps at Γ, and r²SCAN at one other k-point lined up the sheet and the film's middle by the potentials at their atoms. The insulator's edges are medians over 6 cells of the glass alone, which PET-MAD quenched and r²SCAN relaxed. They are from PBE0 with 1/ε∞ of exact exchange, in one snapshot of PET-MAD's zero-point and 300 K vibrations. The sheet is cut from the 2H crystal, as r²SCAN+rVV10 relaxes that. Its edges are the free sheet's in HSE06, each moved as spin–orbit coupling moves r²SCAN's. The code is our DFT code, but for the crystal, the spin–orbit shifts and the glass's ε∞, which are VASP's.", "check_against_measurements": {"summary": "This method failed its check, against 20 barriers for holes by photoemission on MoS₂ and WS₂ of one or more layers. A change of insulator was 1.31 eV off (root mean square), where 0.5 was allowed and predicting no change gives 1.28. The values were 1.0 eV off, and the worst, one each of TiO₂ and ZnO, 2.5 eV. Three changes of channel on silica were 0.95 eV off, against 0.57. Six conduction edges by internal photoemission were from 0.4 eV too low to 1.4 eV too high. These figures are from before hydrogen was tethered to the anions in the melt. The channel's gap, which the barrier for electrons subtracts, is unchecked, as are the density, the permittivity and the bonds.", "properties": {}}, "known_limit": "Where our DFT code holds a lanthanide's 4f shell in the core, it uses pslibrary's PAW files with an added f projector. That projector was set by agreement with VASP, so a repeat in VASP isn't wholly independent.", "caveats": ["The barriers rest on the dipoles of the film's faces, which the potential and the assumed amount of hydrogen set, and the standard errors leave that out. The potential feels no long-range field, and nothing keeps a film unpolarised. So a stack's barriers are for the film's middle, between faces whose own can differ by 2 eV. An insulator that is grown on a sheet may meet it quite differently, and its screening of the sheet's gap isn't included.", "A stack has a gap if r²SCAN gives it over 0.3 eV at its one k-point. The others are averaged in, and the mean is unsound if they are the majority.", "The learned potential treated Ho as Y. DFT has Ho with its 4f shell in the core, so the edges leave out any 4f levels.", "By our own rule, a cell is partly crystallised if its cations' strongest Bragg peak is over half a perfect crystal's. Glassy ones have 0.15 to 0.4 of it, and some lie between.", "The hybrid's gaps of these glasses can miss those of real films by about 2 eV either way. Silica's is 9.9 eV against a measured 8.9 (Afanas'ev and Stesmans, 2000).", "The quick quench leaves defects in some films, such as molecules of water, or silicon with under four anions."], "this_stack": {"electron_barrier_ev": 2.458, "hole_barrier_ev": 1.352, "r2scan_gap_at_one_k_point_ev": 1.986}, "mean_of_all_stacks": {"electron_barrier_ev": 2.484, "hole_barrier_ev": 1.325, "percent_with_a_gap": 100.0}, "partly_crystallised": false, "strongest_bragg_peak_of_the_cations": 0.448, "closest_pair_across_without_hydrogen": {"atoms": "Se–O", "angstrom": 3.16}, "hydrogens_on_no_anion": 0, "quench_ps": 14.4, "structure_from_learned_potential": {"lattice_angstrom": [[11.424, 0.0, 0.0], [-5.712, 9.894, 0.0], [0.0, 0.0, 25.177]], "sites_fractional": [["W", 0.1782, 0.6724, 0.0543], ["Se", 0.8439, 0.3399, 0.988], ["Se", 0.8451, 0.3385, 0.1195], ["W", 0.3452, 0.0065, 0.0549], ["Se", 0.0124, 0.6733, 0.9884], ["Se", 0.0121, 0.6733, 0.1202], ["W", 0.1777, 0.172, 0.0548], ["Se", 0.8441, 0.8367, 0.9893], ["Se", 0.8462, 0.8413, 0.1208], ["W", 0.3458, 0.5085, 0.0552], ["Se", 0.0124, 0.1725, 0.9881], ["Se", 0.0099, 0.1716, 0.1196], ["W", 0.5128, 0.8396, 0.054], ["Se", 0.1795, 0.5066, 0.9882], ["Se", 0.1766, 0.5056, 0.1206], ["W", 0.5152, 0.3405, 0.0561], ["Se", 0.1788, 0.0068, 0.9888], ["Se", 0.1783, 0.0065, 0.1208], ["W", 0.6774, 0.6735, 0.0557], ["Se", 0.3493, 0.3405, 0.9912], ["Se", 0.3444, 0.3398, 0.1204], ["W", 0.844, 0.0055, 0.0538], ["Se", 0.5117, 0.6723, 0.9887], ["Se", 0.5114, 0.6744, 0.1216], ["W", 0.6777, 0.1712, 0.0542], ["Se", 0.345, 0.84, 0.9883], ["Se", 0.3463, 0.8391, 0.1195], ["W", 0.8453, 0.5075, 0.0547], ["Se", 0.5113, 0.1732, 0.9894], ["Se", 0.5125, 0.1714, 0.1212], ["W", 0.0125, 0.8399, 0.0547], ["Se", 0.6787, 0.5085, 0.9899], ["Se", 0.6802, 0.5081, 0.1219], ["W", 0.012, 0.3394, 0.0537], ["Se", 0.6786, 0.0059, 0.987], ["Se", 0.6788, 0.0058, 0.1204], ["O", 0.5977, 0.1321, 0.5824], ["O", 0.5444, 0.6947, 0.3874], ["O", 0.0334, 0.2174, 0.8112], ["O", 0.5089, 0.8358, 0.5721], ["O", 0.7148, 0.5992, 0.4317], ["Ho", 0.9125, 0.3187, 0.2428], ["Ho", 0.8665, 0.8018, 0.4594], ["Ho", 0.9149, 0.5496, 0.333], ["Ho", 0.5282, 0.2131, 0.2943], ["Ho", 0.6422, 0.3325, 0.6159], ["Ho", 0.368, 0.6491, 0.3452], ["O", 0.6661, 0.5147, 0.7942], ["Ho", 0.6934, 0.2803, 0.4098], ["Ge", 0.6217, 0.9985, 0.5994], ["O", 0.3503, 0.5439, 0.6104], ["O", 0.5301, 0.6855, 0.7256], ["Ho", 0.4782, 0.7215, 0.8103], ["O", 0.7796, 0.7474, 0.5404], ["O", 0.9366, 0.0118, 0.6752], ["O", 0.4168, 0.1992, 0.5828], ["O", 0.2585, 0.3117, 0.6873], ["Ho", 0.22, 0.1076, 0.3972], ["O", 0.8366, 0.9523, 0.3093], ["Ho", 0.9662, 0.4933, 0.5012], ["Ho", 0.1013, 0.7269, 0.8334], ["Ho", 0.4693, 0.433, 0.8435], ["Ho", 0.8899, 0.6571, 0.5836], ["Ho", 0.6161, 0.5667, 0.3536], ["Ho", 0.7887, 0.4478, 0.8432], ["O", 0.2576, 0.6882, 0.6754], ["O", 0.1344, 0.2229, 0.363], ["O", 0.041, 0.5807, 0.5981], ["O", 0.7526, 0.9073, 0.448], ["Ho", 0.8258, 0.1053, 0.4812], ["O", 0.6104, 0.9862, 0.6691], ["O", 0.4225, 0.5128, 0.305], ["Ge", 0.1561, 0.1428, 0.5205], ["O", 0.3674, 0.7984, 0.4128], ["O", 0.7465, 0.2466, 0.8143], ["Ge", 0.9288, 0.8784, 0.3278], ["O", 0.1244, 0.7293, 0.3286], ["O", 0.3822, 0.2378, 0.344], ["Ho", 0.6816, 0.1806, 0.7296], ["O", 0.0755, 0.9439, 0.2858], ["O", 0.5577, 0.1021, 0.3624], ["O", 0.1985, 0.9477, 0.8595], ["O", 0.1732, 0.8248, 0.218], ["O", 0.8545, 0.6122, 0.6698], ["Ho", 0.3554, 0.1836, 0.7295], ["O", 0.5282, 0.3584, 0.6845], ["O", 0.5702, 0.6478, 0.8663], ["O", 0.9054, 0.4568, 0.4153], ["Ho", 0.271, 0.6922, 0.5884], ["Ho", 0.2591, 0.4804, 0.4816], ["O", 0.1441, 0.132, 0.5905], ["Ho", 0.0444, 0.1957, 0.7213], ["O", 0.3154, 0.9829, 0.4122], ["O", 0.2454, 0.9791, 0.683], ["Ge", 0.4064, 0.9395, 0.3653], ["O", 0.8157, 0.1703, 0.3957], ["O", 0.303, 0.889, 0.5461], ["O", 0.2791, 0.3128, 0.513], ["Ge", 0.1735, 0.8641, 0.2857], ["O", 0.4045, 0.2559, 0.2375], ["O", 0.5496, 0.2883, 0.4643], ["O", 0.0095, 0.9145, 0.3909], ["Ho", 0.6054, 0.4816, 0.4988], ["O", 0.5948, 0.3565, 0.8891], ["O", 0.8985, 0.6715, 0.8608], ["Ho", 0.3156, 0.8601, 0.7293], ["O", 0.2274, 0.0534, 0.4906], ["O", 0.0127, 0.5097, 0.8465], ["Ho", 0.0005, 0.538, 0.6849], ["O", 0.9205, 0.9767, 0.8704], ["Ho", 0.7237, 0.8956, 0.7136], ["O", 0.7259, 0.7752, 0.6438], ["Ho", 0.4686, 0.1034, 0.5094], ["O", 0.4825, 0.6086, 0.5004], ["O", 0.8241, 0.1106, 0.7433], ["O", 0.0853, 0.7381, 0.7466], ["O", 0.6801, 0.3961, 0.3397], ["O", 0.5714, 0.4858, 0.5874], ["O", 0.8765, 0.4938, 0.243], ["O", 0.4827, 0.8681, 0.3212], ["O", 0.7713, 0.4502, 0.5418], ["O", 0.3062, 0.7546, 0.8066], ["O", 0.3447, 0.5039, 0.7918], ["O", 0.0722, 0.2507, 0.2435], ["Ho", 0.139, 0.4334, 0.8189], ["O", 0.2329, 0.4998, 0.4011], ["Ho", 0.2389, 0.9974, 0.5999], ["Ho", 0.902, 0.9518, 0.5935], ["O", 0.8229, 0.7842, 0.7514], ["O", 0.1977, 0.6242, 0.5049], ["Ho", 0.1511, 0.118, 0.8393], ["O", 0.0165, 0.3301, 0.4814], ["O", 0.0261, 0.8577, 0.6133], ["O", 0.6076, 0.0475, 0.4743], ["O", 0.7952, 0.3438, 0.6752], ["O", 0.9856, 0.0448, 0.5032], ["O", 0.4664, 0.0732, 0.746], ["O", 0.679, 0.8961, 0.8063], ["Ho", 0.2729, 0.3059, 0.2934], ["O", 0.8291, 0.6996, 0.3233], ["Ho", 0.0279, 0.3331, 0.386], ["Ho", 0.5732, 0.6793, 0.5841], ["Ho", 0.3146, 0.5312, 0.7021], ["O", 0.7193, 0.1715, 0.2696], ["O", 0.1207, 0.0626, 0.7563], ["Ho", 0.0136, 0.8681, 0.7052], ["Ho", 0.6721, 0.5814, 0.711], ["O", 0.338, 0.9851, 0.3052], ["O", 0.2414, 0.3435, 0.8796], ["Ho", 0.2046, 0.81, 0.4691], ["Ho", 0.5427, 0.8066, 0.4589], ["Ho", 0.7029, 0.0265, 0.33], ["O", 0.0004, 0.4182, 0.3135], ["Ho", 0.8178, 0.103, 0.8288], ["O", 0.9956, 0.7094, 0.4942], ["O", 0.3567, 0.2324, 0.8115], ["Ho", 0.3523, 0.3426, 0.6085], ["O", 0.0969, 0.4268, 0.7301], ["Ho", 0.7764, 0.7535, 0.8352], ["O", 0.7769, 0.0394, 0.5697], ["H", 0.0277, 0.153, 0.2426], ["H", 0.8392, 0.5314, 0.2188], ["H", 0.2468, 0.8101, 0.2093], ["H", 0.414, 0.2749, 0.2001], ["H", 0.2956, 0.9929, 0.8561], ["H", 0.9149, 0.9602, 0.9082], ["H", 0.5495, 0.2599, 0.8847], ["H", 0.2281, 0.3497, 0.9169]]}, "structure_after_r2scan": {"lattice_angstrom": [[11.424, 0.0, 0.0], [-5.712, 9.894, 0.0], [0.0, 0.0, 25.177]], "sites_fractional": [["W", 0.2265, 0.6884, 0.0562], ["Se", 0.8938, 0.3554, 0.9899], ["Se", 0.8952, 0.3553, 0.1219], ["W", 0.3942, 0.0225, 0.0566], ["Se", 0.0611, 0.6892, 0.9892], ["Se", 0.061, 0.6893, 0.1228], ["W", 0.2276, 0.1883, 0.0557], ["Se", 0.8943, 0.8541, 0.9904], ["Se", 0.8947, 0.8555, 0.1225], ["W", 0.395, 0.5239, 0.0558], ["Se", 0.0601, 0.1873, 0.9895], ["Se", 0.0613, 0.1878, 0.1221], ["W", 0.5616, 0.8553, 0.0562], ["Se", 0.2278, 0.523, 0.9895], ["Se", 0.2275, 0.5219, 0.1224], ["W", 0.5628, 0.3559, 0.0561], ["Se", 0.2286, 0.0224, 0.9895], ["Se", 0.2275, 0.0228, 0.1228], ["W", 0.7267, 0.688, 0.0563], ["Se", 0.3966, 0.3567, 0.9899], ["Se", 0.3947, 0.3566, 0.1214], ["W", 0.8939, 0.0219, 0.056], ["Se", 0.5616, 0.6895, 0.9894], ["Se", 0.5608, 0.6889, 0.1228], ["W", 0.7269, 0.1874, 0.0563], ["Se", 0.3942, 0.8557, 0.99], ["Se", 0.3944, 0.855, 0.1223], ["W", 0.8949, 0.5238, 0.0561], ["Se", 0.5609, 0.1882, 0.9901], ["Se", 0.5612, 0.1888, 0.123], ["W", 0.0624, 0.8557, 0.0562], ["Se", 0.7281, 0.5226, 0.9895], ["Se", 0.728, 0.5226, 0.1228], ["W", 0.062, 0.3549, 0.0558], ["Se", 0.7273, 0.0219, 0.9894], ["Se", 0.728, 0.0216, 0.1228], ["O", 0.5811, 0.1265, 0.5806], ["O", 0.5366, 0.7031, 0.3847], ["O", 0.0168, 0.2111, 0.806], ["O", 0.4929, 0.8282, 0.5688], ["O", 0.7025, 0.6002, 0.4314], ["Ho", 0.9038, 0.3152, 0.2498], ["Ho", 0.8575, 0.7996, 0.4586], ["Ho", 0.9054, 0.546, 0.3374], ["Ho", 0.5205, 0.2166, 0.3014], ["Ho", 0.6223, 0.3258, 0.6131], ["Ho", 0.3543, 0.6518, 0.3465], ["O", 0.6455, 0.5111, 0.7892], ["Ho", 0.6902, 0.2826, 0.4125], ["Ge", 0.6047, 0.9919, 0.5961], ["O", 0.3343, 0.5399, 0.6072], ["O", 0.5127, 0.6761, 0.7217], ["Ho", 0.459, 0.7159, 0.8043], ["O", 0.7627, 0.7387, 0.5379], ["O", 0.9178, 0.003, 0.6723], ["O", 0.3997, 0.1935, 0.5811], ["O", 0.242, 0.3073, 0.684], ["Ho", 0.2225, 0.099, 0.3969], ["O", 0.8321, 0.9538, 0.3125], ["Ho", 0.9559, 0.4901, 0.504], ["Ho", 0.0796, 0.7186, 0.8285], ["Ho", 0.4497, 0.4285, 0.8375], ["Ho", 0.8745, 0.6528, 0.5828], ["Ho", 0.6, 0.5628, 0.3554], ["Ho", 0.7672, 0.4422, 0.835], ["O", 0.2423, 0.6821, 0.6745], ["O", 0.1304, 0.216, 0.3687], ["O", 0.0262, 0.5766, 0.5972], ["O", 0.7425, 0.9036, 0.446], ["Ho", 0.8115, 0.0983, 0.4805], ["O", 0.5948, 0.9781, 0.6658], ["O", 0.4093, 0.5166, 0.3063], ["Ge", 0.1363, 0.1395, 0.5195], ["O", 0.3534, 0.7921, 0.4159], ["O", 0.7282, 0.2391, 0.8082], ["Ge", 0.9176, 0.8698, 0.3274], ["O", 0.1185, 0.7169, 0.3301], ["O", 0.3912, 0.2617, 0.3513], ["Ho", 0.6635, 0.172, 0.7242], ["O", 0.0487, 0.9109, 0.2789], ["O", 0.5515, 0.1047, 0.3657], ["O", 0.1714, 0.9385, 0.8562], ["O", 0.231, 0.8542, 0.2278], ["O", 0.8419, 0.6113, 0.6687], ["Ho", 0.3388, 0.1766, 0.7251], ["O", 0.5106, 0.3518, 0.6815], ["O", 0.5487, 0.6426, 0.8609], ["O", 0.8972, 0.4573, 0.4185], ["Ho", 0.2575, 0.6892, 0.5884], ["Ho", 0.2496, 0.4799, 0.4828], ["O", 0.1252, 0.1263, 0.5897], ["Ho", 0.0288, 0.1883, 0.7166], ["O", 0.3343, 0.996, 0.4291], ["O", 0.225, 0.9719, 0.6803], ["Ge", 0.4007, 0.9433, 0.3747], ["O", 0.8065, 0.1686, 0.3969], ["O", 0.2862, 0.8834, 0.5475], ["O", 0.2601, 0.3099, 0.5145], ["Ge", 0.1672, 0.8588, 0.2916], ["O", 0.384, 0.2432, 0.2453], ["O", 0.5464, 0.2883, 0.4665], ["O", 0.0098, 0.907, 0.3887], ["Ho", 0.5991, 0.4819, 0.4989], ["O", 0.5817, 0.3607, 0.8853], ["O", 0.8765, 0.6623, 0.8556], ["Ho", 0.2936, 0.8531, 0.7267], ["O", 0.2081, 0.0507, 0.4902], ["O", 0.9911, 0.502, 0.8391], ["Ho", 0.9823, 0.532, 0.6826], ["O", 0.8996, 0.9682, 0.864], ["Ho", 0.7071, 0.8888, 0.7096], ["O", 0.7112, 0.7667, 0.6406], ["Ho", 0.4538, 0.0978, 0.5073], ["O", 0.472, 0.6027, 0.4983], ["O", 0.8081, 0.1053, 0.738], ["O", 0.0671, 0.7322, 0.7432], ["O", 0.6763, 0.3941, 0.3425], ["O", 0.5555, 0.4806, 0.5866], ["O", 0.8748, 0.4925, 0.2471], ["O", 0.4609, 0.874, 0.3227], ["O", 0.7591, 0.4482, 0.5422], ["O", 0.2866, 0.7494, 0.8034], ["O", 0.3249, 0.4987, 0.7877], ["O", 0.0655, 0.2528, 0.2502], ["Ho", 0.1184, 0.4255, 0.8131], ["O", 0.2263, 0.4971, 0.4018], ["Ho", 0.2206, 0.994, 0.5978], ["Ho", 0.8841, 0.9436, 0.5911], ["O", 0.8042, 0.7774, 0.7472], ["O", 0.1844, 0.6203, 0.5058], ["Ho", 0.1337, 0.1122, 0.8333], ["O", 0.0059, 0.3268, 0.482], ["O", 0.009, 0.8526, 0.6109], ["O", 0.5946, 0.0364, 0.4748], ["O", 0.777, 0.3409, 0.6725], ["O", 0.9658, 0.0358, 0.5032], ["O", 0.4487, 0.0669, 0.7402], ["O", 0.6604, 0.8895, 0.8], ["Ho", 0.267, 0.3103, 0.3], ["O", 0.8117, 0.6912, 0.3258], ["Ho", 0.0216, 0.3264, 0.3898], ["Ho", 0.5563, 0.6721, 0.5818], ["Ho", 0.2966, 0.5238, 0.6989], ["O", 0.7117, 0.1671, 0.275], ["O", 0.1038, 0.0579, 0.7515], ["Ho", 0.9943, 0.8606, 0.7013], ["Ho", 0.6545, 0.5775, 0.7058], ["O", 0.3004, 0.9935, 0.3284], ["O", 0.2276, 0.335, 0.8761], ["Ho", 0.1916, 0.8037, 0.4723], ["Ho", 0.5336, 0.8022, 0.4593], ["Ho", 0.6904, 0.0205, 0.3341], ["O", 0.988, 0.4125, 0.3196], ["Ho", 0.8006, 0.0965, 0.8214], ["O", 0.9821, 0.7051, 0.4953], ["O", 0.3392, 0.2261, 0.8066], ["Ho", 0.3353, 0.3369, 0.6058], ["O", 0.0792, 0.4194, 0.7264], ["Ho", 0.7552, 0.7453, 0.8295], ["O", 0.761, 0.0327, 0.5677], ["H", 0.0199, 0.1548, 0.2511], ["H", 0.8297, 0.5268, 0.2254], ["H", 0.3024, 0.833, 0.2314], ["H", 0.3703, 0.2313, 0.2075], ["H", 0.2687, 0.9825, 0.853], ["H", 0.904, 0.9507, 0.9013], ["H", 0.5344, 0.2635, 0.8825], ["H", 0.2137, 0.3416, 0.9133]]}, "definitions": "The barrier for holes is the channel's valence edge less the insulator's, and that for electrons is the insulator's conduction edge less the channel's. By our own rule, the glass's valence edge passes over one filled level for every 20 anions, which in oxides usually puts it 0.2 to 0.7 eV under the highest, and with nitrogen can put it further. Its conduction edge passes over up to as many empty levels that are spread over fewer than ten atoms.", "run_times": ["r²SCAN and HSE06 on the channel in our DFT code, 2 runs (3 to 12 atoms): 24 to 45 s each on 16 vCPUs (AMD EPYC, Intel Xeon).", "melt, quench and vibrations of the glass with PET-MAD, 6 runs (102 atoms): 1,863 to 2,447 s each on 4 vCPUs (AMD EPYC).", "r²SCAN relaxation of the glass in our DFT code, 6 runs (102 atoms): 233 to 535 s each on 16 vCPUs (AMD EPYC, Intel Xeon).", "levels of the glass in our DFT code, once with HSE06 and twice with dielectric-dependent PBE0, 6 runs (102 atoms): 219 to 376 s each on 16 vCPUs (AMD EPYC).", "melt and quench of the film with PET-MAD, 16 runs (132 atoms): 800 to 4,768 s each on 4 vCPUs (AMD EPYC, Intel Xeon).", "relaxation of the sheet on the film with PET-MAD and D3, 16 runs (168 atoms): 391 to 791 s each on 4 vCPUs (AMD EPYC).", "r²SCAN+rVV10 relaxation of the stack in our DFT code, 16 runs (168 atoms): 92 to 549 s each on 16 vCPUs (AMD EPYC, Intel Xeon)."]}